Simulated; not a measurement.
{"formula": "GeS2", "space_group": "Ibam", "property": "relaxed structure and formation energy", "method": {"name": "r²SCAN+rVV10", "program": "dft", "known_error": "On crystals of molecules or chains in our tests, it missed measured formation enthalpies by 0.07 eV per atom and volumes by 3% on average. Its competing phases and elements may have used any of our builds. Put on one zero, their energies agreed within 0.13 meV per atom in nine of ten, but about one magnetic run in fifty ended in another state."}, "notes": ["A learned potential took the relaxation's first steps, and DFT finished it. No distortion of lower symmetry was looked for, except any that an order of spins or orbitals brings, so the crystal may be unstable against one.", "The hull is built from a list of measured and predicted phases of these elements, in the same method. Most of those were relaxed by a learned potential and then loosely by DFT, which in a few left the potential's cell as it was.", "The formation energy is relative to diamond Ge and orthorhombic S₈.", "The gap in r²SCAN+rVV10 is typically 20 to 30% too narrow, by our tests."], "values": {"formation_energy_eV_per_atom": -0.361, "energy_above_hull_meV_per_atom": 39, "cohesive_energy_eV_per_atom": 3.77, "band_gap_eV": 2.17, "gap_is_direct": false, "least_direct_gap_eV": 2.27, "density_g_per_cm3": 2.94, "volume_Å3_per_atom": 25.74, "magnetic_order": "none", "dimensions_of_bonding": 1, "is_polar": false, "nearest_neighbours_Å": {"Ge–S": 2.23}, "neighbours": {"Ge": "4 S at 2.23 Å [GeS₄ tetrahedron, angles 98 to 119°]", "S": "2 Ge at 2.23 Å (82° apart)"}, "shortest_distances_of_other_pairs_Å": {"Ge–Ge": 2.93}, "lowest_mixture_of_other_formulas": [{"formula": "Ge2S5", "space_group": "P-1", "share_of_atoms": 0.778, "formation_energy_eV_per_atom": -0.282, "structure_is_from": "the Materials Project"}, {"formula": "GeS", "space_group": "Pnma", "share_of_atoms": 0.222, "formation_energy_eV_per_atom": -0.28, "structure_is_from": "the Materials Project"}], "energy_above_that_mixture_meV_per_atom": -79}, "measured": ["Measured on GeS2 (phase not stated): band gap 3.4 eV.", "Measured on GeS2 (phase not stated): cohesive energy 3.63 eV per atom (heats of formation).", "Measured on GeS2 (phase not stated): density 2.942 g/cm³.", "Measured on GeS2 (orthorhombic, Fdd2): density 2.94 g/cm³ (287 K).", "Measured on GeS2 (phase not stated): density 2.9 g/cm³.", "Measured on GeS2 (P21/c): formation enthalpy -125 kJ/mol (at 298 K, by fluorine bomb calorimetry).", "Measured on GeS2 (amorphous): optical gap 3.07 eV (298 K, Tauc gap).", "Measured on GeS2 (I-42d): volume 22.88 Å³/atom (diffraction)."], "structure": {"cell": {"a": 5.999, "b": 8.789, "c": 5.859}, "sites": [["Ge", "4a", 0, 0, 0.25], ["S", "8j", 0.2075, 0.1283, 0]], "relaxed_in": "r²SCAN+rVV10", "before_relaxation": {"source": "a calculated one from the Alexandria database", "space_group": "Ibam", "cell": {"a": 6.207, "b": 10.616, "c": 5.934}, "sites": [["Ge", "4a", 0, 0, 0.25], ["S", "8j", 0.1937, 0.1119, 0]]}}, "notes_on_the_results": {"notes": ["Through its 4 S, Ge shares edges with 2 Ge.", "The strongest bonds, judged by their lengths, form chains, and the shortest contact between those is S–S at 3.66 Å.", "The crystal lies 39 meV per atom above another structure of this formula, a measured one (COD 1528803) in space group I-42d, whose strongest bonds, judged by their lengths, form a three-dimensional network. That structure has a formation energy of −0.399 eV per atom and 23.5 Å³ per atom, and is listed with 6 atoms in its primitive cell. On its own mesh of k-points, that structure's gap is 2.9 eV in r²SCAN+rVV10.", "No moments survive from a start with parallel spins.", "The band gap is indirect, from a point near k = (0.64, 0, 0) to the zone-boundary point k = (0, 1, 0). The least direct gap lies at the zone-boundary point k = (0, 1, 0). Here k is in the reciprocal axes of the conventional cell."]}, "run_times": {"relaxation_and_ground_state": ["The learned potential PET-MAD, first guess at the structure, which DFT may not use (6 atoms): 11 s on 4 vCPUs (AMD EPYC).", "r²SCAN+rVV10 single point (6 atoms, 72 k-points, spin-polarised): 10 s on 4 vCPUs (AMD EPYC).", "r²SCAN+rVV10 relaxation, 2 runs (6 atoms, 72 k-points): 6 s (2 steps) and 16 s (10 steps) on 4 vCPUs (AMD EPYC).", "r²SCAN+rVV10 relaxation (6 atoms, 245 k-points, 2 steps): 6 s on 16 vCPUs (AMD EPYC).", "r²SCAN+rVV10 single point with band energies, 3 runs (6 atoms, 72 k-points): from 5 s (bands at 8 k-points) to 9 s (bands at 94 k-points) on 4 vCPUs (AMD EPYC), summing to 20 s.", "Together these used 5.8 vCPU-minutes."]}}